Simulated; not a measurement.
{"material": "amorphous Sb₁₂Si₉Se₇₉", "family": "chalcogenide glasses", "design": {"Ge": 0, "As": 0, "Sb": 12, "Si": 9, "Ga": 0, "chalcogens": {"Se": 100}}, "nominal_atomic_percent": {"Sb": 12, "Si": 9, "Se": 79.0}, "method": "Two learned potentials were used, both NEPs fitted to r²SCAN-D3. The second is the first, fitted further with 1,739 structures of Sb with S, Se or Te. The first cooled 16 melts of about 400 atoms from 1400 K at 0.5 K/ps in LAMMPS. The second cooled 16 melts of about 400 atoms from 1400 K at 0.5 K/ps in LAMMPS. The melts were cooled under 0.1 GPa, which was then released. The density and the number density are the first potential's, at 300 K, over the 16 of its glasses that stayed amorphous. The neighbours are the second's, at 300 K, over the 16 of its own that stayed amorphous, and its density is given apart, as that hasn't been compared with measurements. The mean coordination counts an atom's neighbours, which lie within 1.18 times the sum of the covalent radii. The neighbours are counted in the same way. The rest are means over small cells of about 81 atoms, which the second potential quenched faster, at its own density. r²SCAN-D3 in the DFT code relaxed the atoms without spin, with the volume held, and HSE06 was run on the result. A gap lies between a cell's highest filled and lowest empty levels at Γ. The gap without tail states leaves about four orbitals per hundred atoms out of each band. The formation energy is from the elements' crystals, with no correction. The quench is many orders of magnitude faster than any real melt's, and the glass has no hydrogen or pores, so a deposited film may be denser or lighter. This composition may crystallise or unmix when it is really melted. The potentials' structures are approximate, which can leave the gaps a little too narrow, and the second's haven't been compared with measurements. No glass with Sb and without Ge was compared with measurements. In such selenides the first potential has given Sb four Se at 2.72 Å, where measured Ge–Ga–Sb–Se glasses have three at 2.58 Å, so its network, and with it the density, may be an artefact.", "check_against_measurements": {"summary": "This method's density was compared with 44 bulk chalcogenide glasses. It was 5% low on average and 12% low at worst, and a change between any two was off by 4.4% (root mean square). Between like glasses of one series it did no better than keeping the volume of an atom constant. The error follows the composition, for a reason that is unchecked. Ge–As–Se glasses with at most 25% Ge and at least 60% Se were 6 to 10% too light and GeS₂ 12%, while selenides with 33 to 40% Ge were within 2%, glasses with Ga within about 3%, and tellurides 0 to 5% too light. The number density is the same quantity over the known mean mass, so it has the same errors. No deposited film was compared, and nor was any gap, formation energy or coordination number.", "properties": {"density": {"bar": "met", "least_change_taken_as_resolved": "13%"}, "number density": {"bar": "met", "least_change_taken_as_resolved": "13%"}}}, "density_g_per_cm3": {"mean": 4.215, "standard_error": 0.009}, "atoms_per_nm3": {"mean": 31.919, "standard_error": 0.067}, "mean_coordination": {"mean": 2.313, "standard_error": 0.002}, "formation_energy_ev_per_atom": {"mean": -0.129, "standard_error": 0.004}, "r2scan_gap_ev": null, "r2scan_gap_without_tail_states_ev": {"mean": 1.722, "standard_error": 0.027}, "hse06_gap_ev": null, "hse06_gap_without_tail_states_ev": {"mean": 2.286, "standard_error": 0.032}, "each_glass_density_g_per_cm3": [4.274, 4.206, 4.203, 4.217, 4.221, 4.255, 4.177, 4.178, 4.206, 4.23, 4.217, 4.209, 4.248, 4.24, 4.124, 4.236], "neighbours": {"Sb": {"Se": {"number": 3.061, "distance_angstrom": 2.641}}, "Si": {"Se": {"number": 4.0, "distance_angstrom": 2.288}}, "Se": {"Sb": {"number": 0.465, "distance_angstrom": 2.641}, "Si": {"number": 0.456, "distance_angstrom": 2.288}, "Se": {"number": 1.087, "distance_angstrom": 2.357}}}, "small_cells": {"asked": 6, "relaxed": 6, "with_hse06": 6, "whose_relaxation_ended_early": 0, "with_crystalline_order": 0}, "second_potentials_density_g_per_cm3": {"mean": 4.186, "standard_error": 0.008}, "notes_on_the_results": {"why_null": "Values of r2scan_gap_ev and hse06_gap_ev that aren't known to be sound are left out."}, "run_times": ["the first learned potential's quench at 0.5 K/ps in LAMMPS, 4 melts to a run, 4 runs (400 atoms): 4,463 to 4,490 s each on 4 vCPUs (AMD EPYC).", "the second learned potential's quench at 0.5 K/ps in LAMMPS, 16 melts to a run: 6,368 s on 16 vCPUs (AMD EPYC).", "the second learned potential's quench of small cells in LAMMPS, 6 cells to a run: 133 s on 8 vCPUs (AMD EPYC).", "r²SCAN-D3 relaxation of the atoms in the DFT code, 6 cells to a run: 327 s on 16 vCPUs (AMD EPYC).", "HSE06 single point, 6 cells to a run: 608 s on 16 vCPUs (Intel Xeon).", "r²SCAN-D3 single point, 6 cells to a run: 48 s on 16 vCPUs (AMD EPYC)."]}